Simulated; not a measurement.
{"formula": "Ca6Zn2O", "space_group": "P2_1/c", "property": "surface energy and work function", "of": {"face": "(0 0 1)", "terminations": ["2 Ca, with O at 0.48 Å beneath it as cut", "Ca, with 2 Zn at 0.14 Å beneath it as cut"]}, "method": {"name": "r²SCAN on a slab", "program": "dft", "known_error": "In our r²SCAN tests on four faces of Fe and Ni, work functions were 0.25 to 1.0 eV too low, and Fe's mean surface energy matched measurement; other magnets' are untested."}, "notes": ["The slab was started in the crystal's magnetic order, and no other was tried at the face.", "The surface stress is rough: in our test on one face of a metal, it went from 0.8 to 1.9 N/m with the mesh and the thickness.", "The cut breaks 12.1 Ca–Zn (3.04 to 3.44 Å) and 2.0 Ca–O (2.44 Å) bonds per nm², for the two new faces together.", "The slab's two sides differ, so its energy and stress are their means, and any pair of numbers is in the order of the terminations.", "The slab is bare and stoichiometric. A learned potential (PET-OMat) chose its cut and starting positions, from which r²SCAN relaxed it, with its middle held. A reconstruction may have been missed, and no other thickness was tried."], "caution": "Some of these results are doubtful; see the notes after them.", "values": {"mean_surface_energy_J_per_m2": 0.65, "work_function_eV": [2.88, 2.82], "mean_tensile_surface_stress_averaged_over_directions_N_per_m": 0.4, "outer_atoms_move_out_from_slab_middle_A": [{"Ca": -0.18}, {"Ca": 0.05}]}, "structure": {"cell": {"a": 6.774, "b": 7.314, "c": 11.9, "beta": 123.17}, "sites": [["Ca", "4e", 0.1353, 0.0215, 0.2359], ["Ca", "4e", 0.2205, 0.7083, 0.0482], ["Ca", "4e", 0.3437, 0.1794, 0.0474], ["Zn", "4e", 0.2834, 0.0843, 0.7505], ["O", "2a", 0, 0, 0]], "relaxed_in": "r²SCAN", "starting_structure": "a calculated one from the Alexandria database", "slab": {"atoms": 36, "thickness_A": 19.9, "surface_cell": {"a": 6.77, "b": 7.31, "gamma": 90.0}}}, "ground_state": {"method": "r²SCAN", "program": "dft", "energy_above_hull_meV_per_atom": 64, "magnetic_order": "ferromagnetic", "kind_of_order_is_decided_in_this_method": false}, "notes_on_the_results": {"notes": ["Another cut of this face, which the learned potential puts about as low or lower, wasn't calculated to the end or failed a check.", "The remaining notes are on the crystal's structure and ground state.", "The magnetic order is undecided, since no order with opposed spins was tried. DFT often gives a metal weak moments that the real one lacks, so this one's may not be real."]}, "run_times": {"this_property": ["The learned potential PET-OMat, first guess at the structure, which DFT may not use (18 atoms): 18 s on 4 vCPUs (AMD EPYC).", "The learned potential PET-OMat, screening and relaxations of candidate slabs, 3 runs (at most 96 atoms): from 75 s (1 face) to 5.0 min (13 faces) on 16 vCPUs (AMD EPYC), summing to 7.7 min.", "r²SCAN relaxation in a fixed cell, 3 runs (36 atoms, spin-polarised, cell with vacuum): from 8.5 min (20 k-points, 9 steps) to 9.8 min (30 k-points, 4 steps) on 16 vCPUs (AMD EPYC), summing to 28 min.", "r²SCAN single point, 6 runs (spin-polarised): from 3.8 min (18 atoms, 432 k-points) to 15 min (36 atoms, 64 k-points, cell with vacuum) on 16 vCPUs (AMD EPYC), summing to 49 min.", "r²SCAN relaxation in a fixed cell, unfinished (72 atoms, 18 k-points, spin-polarised, cell with vacuum): 9.8 h on 16 vCPUs (AMD EPYC).", "Together these used 179 vCPU-hours.", "These runs were for 4 cuts of its faces together."]}}